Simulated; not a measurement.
{"formula": "Ni4ZnIn", "space_group": "C2/m", "property": "plasma frequency and Fermi velocity", "method": {"name": "r²SCAN", "program": "The DFT code and BoltzTraP2 26.3.1", "known_error": "In our tests on 28 metals, its plasma frequencies missed the measured ones by 13% in the median and were mostly too high, most of all in the magnets Fe and FeSn, at 1.7 and 2.6 times the measured."}, "notes": ["BoltzTraP2 interpolated the bands from 741 irreducible k-points. The sums over the Fermi surface are at 300 K, without spin–orbit coupling. The plasma frequency is Drude's, unscreened. All electrons are taken to have one mean free path λ, which isn't calculated. Correlations that make electrons heavier are left out."], "structure": {"cell": {"a": 8.293, "b": 3.489, "c": 5.4, "beta": 108.74}, "sites": [["Ni", "4i", 0.3273, 0, 0.1503], ["Ni", "4i", 0.3324, 0, 0.6825], ["Zn", "2a", 0, 0, 0], ["In", "2c", 0, 0, 0.5]], "relaxed_in": "r²SCAN", "starting_structure": "a calculated one from the Alexandria database"}, "values": {"plasma_frequency_eV": 4.95, "rms_fermi_velocity_1e5_m_per_s": 4.16, "resistivity_times_mean_free_path_1e-16_ohm_m2": 8.82, "lowest_plasma_frequency_eV": 4.77, "highest_plasma_frequency_eV": 5.25, "resistivity_times_mean_free_path_along_best_axis_1e-16_ohm_m2": 8.08, "resistivity_times_mean_free_path_along_worst_axis_1e-16_ohm_m2": 9.7}, "ground_state": {"method": "r²SCAN", "program": "dft", "energy_above_hull_meV_per_atom": 112, "magnetic_order": "none"}, "notes_on_the_results": {"notes": ["The plasma frequency is 5.25 eV at 2° from a, 4.81 at 2° from the normal to the ab plane and 4.77 along b, with a root mean square of 4.95. On their own k-mesh, these sums have 0.67 states per eV and atom at the Fermi level.", "The resistivity times λ is 8.08 × 10⁻¹⁶ Ω m² at 7° from a, 8.81 at 7° from the normal to the ab plane and 9.70 along b, with a harmonic mean of 8.82."]}, "run_times": {"this_property": ["r²SCAN single point with band energies, 2 runs (6 atoms, 576 k-points): 19 s (bands at 262 k-points) and 27 s (bands at 320 k-points) on 4 vCPUs (AMD EPYC).", "r²SCAN single point with band energies (6 atoms, 576 k-points, bands at 741 k-points): 11 s on 16 vCPUs (AMD EPYC).", "BoltzTraP2, band interpolation and Boltzmann transport, 2 runs (6 atoms, 7 bands): 9 s (262 irreducible k-points) and 11 s (741 irreducible k-points) on 4 vCPUs (AMD EPYC).", "Together these used 7.3 vCPU-minutes."]}}